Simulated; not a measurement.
{"formula": "C10H15N5O2", "space_group": "P-1", "property": "electric field gradients and quadrupole couplings", "method": {"name": "r²SCAN+rVV10", "program": "dft", "known_error": "In our tests on 74 crystals, 83 quadrupole couplings of various elements lay typically 10% from the measured ones, and within 25% four times in five, though small ones can be far off."}, "notes": ["The gradients are for atoms at rest. Vzz is the tensor's principal value of largest size. A coupling is the size of eQVzz/h, for the isotope's tabulated quadrupole moment Q (Stone, IAEA, INDC(NDS)-0833, 2021). A site's number counts its element's sites in the structure's order.", "Our tests had no ²H, and no ¹⁴N in a molecule. Where water or a CH₃, NH₃ or NH₄ group turns, a measured coupling is an average, and can be far smaller.", "The remaining notes are on the crystal's structure and ground state.", "In a crystal of molecules, the gap in r²SCAN+rVV10 was typically 35 to 45% narrower than by G₀W₀ in our tests."], "caution": "Some of these results are doubtful; see the notes after them.", "values": {"sites": {"C1": {"Vzz_1e21_V_per_m2": 0.58, "asymmetry": 0.59}, "C2": {"Vzz_1e21_V_per_m2": 0.99, "asymmetry": 0.89}, "C3": {"Vzz_1e21_V_per_m2": 0.64, "asymmetry": 0.71}, "C4": {"Vzz_1e21_V_per_m2": 4.72, "asymmetry": 0.11}, "C5": {"Vzz_1e21_V_per_m2": -3.17, "asymmetry": 0.8}, "C6": {"Vzz_1e21_V_per_m2": 0.7, "asymmetry": 0.02}, "C7": {"Vzz_1e21_V_per_m2": 3.88, "asymmetry": 0.47}, "C8": {"Vzz_1e21_V_per_m2": 1.43, "asymmetry": 0.87}, "C9": {"Vzz_1e21_V_per_m2": -3.32, "asymmetry": 0.6}, "C10": {"Vzz_1e21_V_per_m2": -1.19, "asymmetry": 0.58}, "H1": {"Vzz_1e21_V_per_m2": 2.84, "asymmetry": 0.03, "isotope": "2H", "quadrupole_coupling_size_MHz": 0.196, "highest_NQR_line_MHz": 0.148}, "H2": {"Vzz_1e21_V_per_m2": 2.73, "asymmetry": 0.02, "isotope": "2H", "quadrupole_coupling_size_MHz": 0.189, "highest_NQR_line_MHz": 0.143}, "H3": {"Vzz_1e21_V_per_m2": 2.82, "asymmetry": 0.02, "isotope": "2H", "quadrupole_coupling_size_MHz": 0.195, "highest_NQR_line_MHz": 0.147}, "H4": {"Vzz_1e21_V_per_m2": 2.7, "asymmetry": 0.07, "isotope": "2H", "quadrupole_coupling_size_MHz": 0.187, "highest_NQR_line_MHz": 0.144}, "H5": {"Vzz_1e21_V_per_m2": 2.83, "asymmetry": 0.03, "isotope": "2H", "quadrupole_coupling_size_MHz": 0.195, "highest_NQR_line_MHz": 0.148}, "H6": {"Vzz_1e21_V_per_m2": 2.81, "asymmetry": 0.03, "isotope": "2H", "quadrupole_coupling_size_MHz": 0.194, "highest_NQR_line_MHz": 0.147}, "H7": {"Vzz_1e21_V_per_m2": 2.72, "asymmetry": 0.03, "isotope": "2H", "quadrupole_coupling_size_MHz": 0.188, "highest_NQR_line_MHz": 0.143}, "H8": {"Vzz_1e21_V_per_m2": 2.84, "asymmetry": 0.03, "isotope": "2H", "quadrupole_coupling_size_MHz": 0.196, "highest_NQR_line_MHz": 0.149}, "H9": {"Vzz_1e21_V_per_m2": 2.77, "asymmetry": 0.03, "isotope": "2H", "quadrupole_coupling_size_MHz": 0.192, "highest_NQR_line_MHz": 0.145}, "H10": {"Vzz_1e21_V_per_m2": 2.71, "asymmetry": 0.09, "isotope": "2H", "quadrupole_coupling_size_MHz": 0.187, "highest_NQR_line_MHz": 0.144}, "H11": {"Vzz_1e21_V_per_m2": 2.77, "asymmetry": 0.02, "isotope": "2H", "quadrupole_coupling_size_MHz": 0.192, "highest_NQR_line_MHz": 0.145}, "H12": {"Vzz_1e21_V_per_m2": 2.76, "asymmetry": 0.04, "isotope": "2H", "quadrupole_coupling_size_MHz": 0.191, "highest_NQR_line_MHz": 0.145}, "H13": {"Vzz_1e21_V_per_m2": 2.64, "asymmetry": 0.03, "isotope": "2H", "quadrupole_coupling_size_MHz": 0.183, "highest_NQR_line_MHz": 0.138}, "H14": {"Vzz_1e21_V_per_m2": 2.64, "asymmetry": 0.23, "isotope": "2H", "quadrupole_coupling_size_MHz": 0.182, "highest_NQR_line_MHz": 0.147}, "H15": {"Vzz_1e21_V_per_m2": 2.74, "asymmetry": 0.04, "isotope": "2H", "quadrupole_coupling_size_MHz": 0.189, "highest_NQR_line_MHz": 0.144}, "O1": {"Vzz_1e21_V_per_m2": -14.3, "asymmetry": 0.18, "isotope": "17O", "quadrupole_coupling_size_MHz": 8.87, "highest_NQR_line_MHz": 2.64}, "O2": {"Vzz_1e21_V_per_m2": 15.6, "asymmetry": 0.38, "isotope": "17O", "quadrupole_coupling_size_MHz": 9.67, "highest_NQR_line_MHz": 2.82}, "N1": {"Vzz_1e21_V_per_m2": -7.86, "asymmetry": 0.48, "Vzz_axis": "at 86° to the line to its nearest atom, an H", "isotope": "14N", "quadrupole_coupling_size_MHz": 3.88, "highest_NQR_line_MHz": 3.38}, "N2": {"Vzz_1e21_V_per_m2": -6.44, "asymmetry": 0.58, "Vzz_axis": "at 87° to its shortest bond (to C)", "isotope": "14N", "quadrupole_coupling_size_MHz": 3.18, "highest_NQR_line_MHz": 2.85}, "N3": {"Vzz_1e21_V_per_m2": -8.84, "asymmetry": 0.8, "Vzz_axis": "at 45° to its shortest bond (to N)", "isotope": "14N", "quadrupole_coupling_size_MHz": 4.37, "highest_NQR_line_MHz": 4.15}, "N4": {"Vzz_1e21_V_per_m2": -9.45, "asymmetry": 0.45, "Vzz_axis": "at 53° to its shortest bond (to N)", "isotope": "14N", "quadrupole_coupling_size_MHz": 4.67, "highest_NQR_line_MHz": 4.02}, "N5": {"Vzz_1e21_V_per_m2": 7.02, "asymmetry": 0.95, "Vzz_axis": "at 48° to its shortest bond (to C)", "isotope": "14N", "quadrupole_coupling_size_MHz": 3.47, "highest_NQR_line_MHz": 3.42}}}, "structure": {"cell": {"a": 7.683, "b": 8.535, "c": 9.287, "alpha": 69.67, "beta": 72.64, "gamma": 85.24}, "sites": [["C", "2i", -0.0181, 0.221, 0.3182], ["C", "2i", 0.0874, 0.3214, 0.1472], ["C", "2i", 0.1662, 0.3678, 0.6159], ["C", "2i", 0.1674, 0.1889, 0.7234], ["C", "2i", 0.2347, 0.0467, 0.9702], ["C", "2i", 0.2834, 0.0766, 0.0999], ["C", "2i", 0.2804, 0.2586, 0.091], ["C", "2i", 0.3158, 0.7674, 0.2541], ["C", "2i", 0.3237, 0.9504, 0.2232], ["C", "2i", 0.4267, 0.1459, 0.31], ["H", "2i", 0.0469, 0.9063, 0.671], ["H", "2i", 0.0135, 0.3171, 0.0648], ["H", "2i", 0.0561, 0.2135, 0.4042], ["H", "2i", 0.0338, 0.1269, 0.7677], ["H", "2i", 0.0611, 0.4366, 0.6763], ["H", "2i", 0.1485, 0.7213, 0.6467], ["H", "2i", 0.1009, 0.4529, 0.1334], ["H", "2i", 0.1379, 0.3733, 0.5058], ["H", "2i", 0.2067, 0.7092, 0.3642], ["H", "2i", 0.2657, 0.1144, 0.6642], ["H", "2i", 0.2905, 0.7408, 0.1562], ["H", "2i", 0.2978, 0.43, 0.5832], ["H", "2i", 0.3472, 0.3395, 0.9696], ["H", "2i", 0.4116, 0.8957, 0.4318], ["H", "2i", 0.4429, 0.7104, 0.2747], ["O", "2i", 0.2116, 0.9136, 0.956], ["O", "2i", 0.2184, 0.1945, 0.8586], ["N", "2i", 0.381, 0.9868, 0.336], ["N", "2i", 0.3892, 0.272, 0.1912], ["N", "2i", 0.4517, 0.4151, 0.1915], ["N", "2i", 0.4744, 0.6267, 0.6934], ["N", "2i", 0.4874, 0.7945, 0.615]], "relaxed_in": "r²SCAN+rVV10", "starting_structure": "a measured one from the Crystallography Open Database"}, "ground_state": {"method": "r²SCAN+rVV10", "program": "dft", "energy_above_hull_meV_per_atom": 224, "magnetic_order": "none"}, "notes_on_the_results": {"notes": ["By Löwdin's projections, N1's p orbital along the axis of Vzz holds 1.61 electrons, and the two across it 1.24 each on average; N3's p orbital along the axis of Vzz holds 1.46 electrons, and the two across it 1.06 each on average; N4's p orbital along the axis of Vzz holds 1.48 electrons, and the two across it 1.05 each on average. These counts move charge from anions to cations, so they compare only between sites with like neighbours, and to about 0.03 electron. In our tests such counts followed large changes of a gradient, but not always those of about 10%.", "Where the asymmetry is near 1, Vzz's sign and axis say little.", "The remaining notes are on the crystal's structure and ground state.", "Its volume ends 11% smaller than in the measured structure from which it began. The calculation leaves out thermal and zero-point expansion."]}, "run_times": {"this_property": ["r²SCAN+rVV10 single point with electric field gradients (64 atoms, 80 k-points): 39 s on 16 vCPUs (Intel Xeon).", "r²SCAN+rVV10 single point (64 atoms, 80 k-points): 55 s on 16 vCPUs (Intel Xeon).", "Together these used 25 vCPU-minutes."]}}